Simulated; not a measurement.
{"formula": "Ca3NiTiO6", "space_group": "R-3c", "property": "refractive index and optical absorption", "method": {"name": "r²SCAN+U by independent particles, moved to HSE06's gap, without excitons, local fields, phonons or spin–orbit coupling", "program": "dft", "known_error": "We have no test on magnets, and in our tests on 54 other crystals with direct gaps over 1.2 eV, it missed the refractive index measured below the gap by 3% on average."}, "notes": ["In a magnet one shift for all transitions is crude, and those within an ion's own shell, which colour many such crystals, are missing.", "The onsets share the error of HSE06's gap. In our tests on 44 magnetic insulators of 3d metals, HSE06 missed the measured gap, mostly an edge of absorption, by 0.7 eV on average, and was usually too wide.", "Coordinates of k are in the reciprocal axes of the conventional cell.", "The remaining notes are on the crystal's structure and ground state.", "In our tests on oxides of divalent Mn or Ni, the gap in r²SCAN with a U was mostly too narrow, by up to 1.8 eV.", "r²SCAN+U can choose the wrong magnetic order, or give one to a crystal that really has none."], "caution": "The crystal's structure or ground state is in some doubt; see the notes after the results.", "values": {"refractive_index_at_long_wavelengths": 2.01, "electronic_permittivity": 4.04, "refractive_index_at_589_nm": 2.06, "refractive_index_at_589_nm_by_polarisation": {"across c": 2.03, "along c": 2.12}, "birefringence_at_long_wavelengths": 0.083, "birefringence_at_589_nm": 0.096, "abbe_number": 29, "onset_of_direct_absorption_at_1_per_μm_eV": 4.61, "onset_above_band_gap_eV": 0.04, "onset_of_direct_absorption_at_10_per_μm_eV": 4.72, "direct_absorption_at_589_nm_per_μm": 0, "efficiency_of_an_ideal_solar_cell_0.5_μm_thick_by_direct_absorption_percent": 0.0}, "structure": {"cell": {"a": 9.265, "c": 10.594}, "sites": [["Ca", "18e", 0.3568, 0, 0.25], ["Ni", "6a", 0, 0, 0.25], ["Ti", "6b", 0, 0, 0], ["O", "36f", 0.0315, 0.1827, 0.3897]], "relaxed_in": "r²SCAN+U (U = 2.4 eV on Ni and 1.4 eV on Ti)", "starting_structure": "a calculated one from the Materials Project"}, "ground_state": {"method": "r²SCAN+U", "program": "dft", "energy_above_hull_meV_per_atom": 68, "magnetic_order": "ferromagnetic", "kind_of_order_is_decided_in_this_method": false}, "notes_on_the_results": {"notes": ["Every transition is moved up by 1.13 eV, which makes the least direct gap 4.60 eV, as in HSE06. The band gap in HSE06 is 4.57 eV, and without phonons nothing is absorbed between the two.", "The transition across r²SCAN+U's least direct gap, at a point near k = (0.24, 0.24, 0), is forbidden or nearly so: its Kane energy 2|p|²/m is under 0.01 eV. The first transition at that point whose mean Kane energy is 1 eV or more lies 1.15 eV higher.", "The polarisations' onsets lie close together: their spread, from where one reaches 1 per μm to where all do, is 0.03 eV.", "Up to 12 eV, the mean ε₂, smoothed by 0.1 eV, has peaks of 4.0 at 5.6 eV, 5.8 at 8.3 eV and 5.1 at 9.7 eV.", "The remaining notes are on the crystal's structure and ground state.", "The magnetic order is undecided, since the lowest states are too close to rank with confidence."]}, "run_times": {"this_property": ["HSE06 single point with band energies (22 atoms, 3×3×3 k-mesh, bands at 5 k-points, spin-polarised): 78 s on 16 vCPUs (AMD EPYC).", "r²SCAN+U single point with independent-particle optics (22 atoms, 160 k-points, 208 bands, k·p interpolation between the k-points, spin-polarised): 76 s on 16 vCPUs (AMD EPYC).", "r²SCAN+U single point with independent-particle optics (22 atoms, 160 k-points, 1 k-point for the optics, 83 empty bands, spin-polarised): 39 s on 16 vCPUs (AMD EPYC).", "Together these used 51 vCPU-minutes."]}}